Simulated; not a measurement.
{"formula": "Sr2Te3O8", "space_group": "C2/c", "property": "electronic permittivity and Born charges", "method": {"name": "HSE06 perturbation theory, with the ions held, on the structure from r²SCAN", "program": "dft", "known_error": "In our tests of HSE06 on 19 crystals without moments, the electronic permittivity was typically 2% from the measured one, and at worst 35% too low."}, "notes": ["The indices and the reflectance, at normal incidence, hold well below the gap and above the vibrations, and the polarisability is by Clausius and Mossotti's relation. A single permittivity is a mean over directions, and the single index and the reflectance follow from the mean electronic permittivity. The principal indices are listed lowest first, and the birefringence is their spread.", "Tensors have x along a and y in the plane of a and b, and a Born tensor is that of the atom at its site's listed position, with a row for each direction of the field. An element's sites are numbered in the structure's order.", "The structure's stability wasn't tested in HSE06.", "The values leave out spin–orbit coupling.", "The remaining notes are on the crystal's structure and ground state.", "The gap in r²SCAN is typically 20 to 30% too narrow, by our tests."], "structure": {"cell": {"a": 14.113, "b": 6.149, "c": 13.058, "beta": 95.86}, "sites": [["Sr", "8f", 0.224, 0.1751, 0.3521], ["Te", "4e", 0, 0.8913, 0.25], ["Te", "8f", 0.1394, 0.1481, 0.0737], ["O", "8f", 0.0568, 0.076, 0.3501], ["O", "8f", 0.1241, 0.0874, 0.6687], ["O", "8f", 0.1951, 0.3312, 0.1753], ["O", "8f", 0.2454, 0.0065, 0.0302]], "relaxed_in": "r²SCAN", "starting_structure": "a guess, made by putting other elements into another crystal's structure, and relaxing or resizing it with learned potentials"}, "values": {"electronic_permittivity": 2.76, "refractive_index": 1.66, "principal_refractive_indices": [1.59, 1.618, 1.773], "birefringence": 0.183, "reflectance_below_the_gap": 0.062, "electronic_polarisability_Å3_per_formula_unit": 24.9, "electronic_permittivity_tensor": [[2.88, 0, -0.26], [0, 2.53, 0], [-0.26, 0, 2.89]], "born_charges_e": [{"site": "Sr", "mean": 2.47, "tensor": [[2.35, 0.42, 0.05], [0.28, 2.58, 0.05], [0.31, -0.31, 2.49]]}, {"site": "Te1", "mean": 3.3, "tensor": [[4.78, 0, -1.38], [0, 1.32, 0], [-1.43, 0, 3.8]]}, {"site": "Te2", "mean": 2.87, "tensor": [[2.81, 0.91, -0.83], [0.42, 2.63, 0.21], [-0.85, -0.13, 3.17]]}, {"site": "O1", "mean": -1.63, "tensor": [[-2.07, -0.37, -0.18], [-0.19, -0.9, -0.07], [-0.26, -0.6, -1.91]]}, {"site": "O2", "mean": -1.98, "tensor": [[-2.44, 0.8, 1.44], [-0.02, -1.46, -0.6], [0.92, -0.82, -2.03]]}, {"site": "O3", "mean": -1.64, "tensor": [[-1.16, -0.55, -0.2], [-0.7, -1.87, -0.63], [-0.36, -0.19, -1.9]]}, {"site": "O4", "mean": -1.75, "tensor": [[-1.88, 0.39, 0.41], [0.27, -1.65, 0.08], [0.96, -0.27, -1.71]]}]}, "ground_state": {"method": "r²SCAN", "program": "dft", "energy_above_hull_meV_per_atom": 40, "magnetic_order": "none"}, "run_times": {"this_property": ["HSE06 single point (26 atoms, 9 k-points): 35 s on 16 vCPUs (Intel Xeon).", "HSE06 DFPT permittivity and Born charges with their ground state (26 atoms, 9 k-points, further k-points of its own for the field's response): 1.8 min on 32 vCPUs (Intel Xeon).", "Together these used 67 vCPU-minutes."]}}